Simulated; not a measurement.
{"formula": "PdP3O9", "space_group": "Cc", "property": "Bader charges", "method": {"name": "r²SCAN, with Bader's analysis of the density", "program": "our DFT code", "known_error": "In our tests on over 100 crystals, our DFT code's and VASP's mean charges of an element differed by 0.01 e in the median, and by about 0.3 e at most, in perchlorates, where our DFT code's match a calculation with all the electrons."}, "notes": ["Sites are numbered by element in the order of the structure's list, and are given only where an element's atoms differ by 0.05 e or more.", "A Bader charge is not an oxidation state: in a salt it's usually smaller, and in an alloy it also counts how the atoms share the space.", "Our own script averages the atoms' charges, and gives any maximum of the density on a bond between two like atoms of a non-metal or metalloid to those atoms.", "The remaining notes are on the crystal's structure and ground state.", "r²SCAN can choose the wrong magnetic order, or give one to a crystal that really has none."], "caution": "The crystal's structure or ground state is in some doubt; see the notes after the results.", "values": {"mean_charges_e": {"Pd": 1.54, "P": 3.89, "O": -1.47}, "charges_of_unlike_sites_e": {"O1": -1.44, "O2": -1.36, "O3": -1.39, "O4": -1.59, "O5": -1.61, "O6": -1.6, "O7": -1.41, "O8": -1.37, "O9": -1.45}, "mean_basin_volumes_Å3": {"Pd": 12.3, "P": 2.9, "O": 15.4}}, "structure": {"cell": {"a": 13.414, "b": 6.46, "c": 9.552, "beta": 128.98}, "sites": [["Pd", "4a", 0, 0.2414, 0], ["P", "4a", 0.1335, 0.0996, 0.8131], ["P", "4a", 0.2421, 0.4415, 0.7337], ["P", "4a", 0.3613, 0.0809, 0.6811], ["O", "4a", 0.0204, 0.1068, 0.8067], ["O", "4a", 0.127, 0.039, 0.1803], ["O", "4a", 0.1535, 0.4144, 0.0801], ["O", "4a", 0.1628, 0.3238, 0.7795], ["O", "4a", 0.2638, 0.0544, 0.0071], ["O", "4a", 0.2763, 0.2767, 0.6466], ["O", "4a", 0.3572, 0.4728, 0.4089], ["O", "4a", 0.3853, 0.0291, 0.3395], ["O", "4a", 0.4734, 0.139, 0.694]], "relaxed_in": "r²SCAN", "starting_structure": "a calculated one from the Alexandria database"}, "ground_state": {"method": "r²SCAN", "program": "our DFT code", "energy_above_hull_meV_per_atom": 22, "magnetic_order": "ferromagnetic", "kind_of_order_is_decided_in_this_method": false}, "notes_on_the_results": {"notes": ["The remaining notes are on the crystal's structure and ground state.", "The crystal lies 22 meV per atom above another structure of this formula, one built by analogy with a form of IrP₃O₉, in space group P-1.", "The magnetic order is undecided, since the lowest states are too close to rank with confidence.", "The gap depends on the order: in r²SCAN and on the same k-points, another state, with opposed spins and no net moment, has a gap that is 0.13 eV wider.", "Without a U, the gap in r²SCAN of a compound with moments on an open d shell can be several times too narrow."]}, "run_times": {"this_property": ["Our DFT code, r²SCAN single point with Bader charges (26 atoms, 144 k-points, spin-polarised): 68 s on 16 vCPUs (AMD EPYC)."]}}